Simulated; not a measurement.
{"formula": "YFe4Si", "space_group": "Cmmm", "property": "electric field gradients and quadrupole couplings", "method": {"name": "r²SCAN", "program": "dft", "known_error": "In our tests on 74 crystals, none a known magnet or with a U, 83 quadrupole couplings lay typically 10% from the measured ones, but small ones can be far off, and in four salts with nearly degenerate d orbitals Fe's Mössbauer splittings were mostly 1.6 to 3 times too large."}, "notes": ["The gradients are for atoms at rest. Vzz is the tensor's principal value of largest size. A site's number counts its element's sites in the structure's order.", "The gradients are those of the magnetic state, whose order, uneven filling of the orbitals or slight distortion can give a site a gradient or an asymmetry that the structure's symmetry forbids. Where it makes a site's atoms differ, the largest is given.", "The remaining notes are on the crystal's structure and ground state.", "r²SCAN puts the magnetic metals Cr, Fe and Co too low in energy beside many of their compounds, so one that has been made can seem unstable, most of all where that element is among its competing phases.", "r²SCAN can give a metal moments that are too large, or that the real one lacks, and can choose the wrong order."], "caution": "Some of these results are doubtful; see the notes after them.", "structure": {"cell": {"a": 5.047, "b": 8.717, "c": 3.978}, "sites": [["Y", "2a", 0, 0, 0], ["Fe", "4f", 0.25, 0.25, 0.5], ["Fe", "4i", 0, 0.3308, 0], ["Si", "2c", 0.5, 0, 0.5]], "relaxed_in": "r²SCAN", "starting_structure": "a guess, made by putting other elements into another crystal's structure, and relaxing or resizing it with learned potentials"}, "values": {"sites": {"Y": {"Vzz_1e21_V_per_m2": -9.33, "asymmetry": 0.77}, "Fe1": {"Vzz_1e21_V_per_m2": 7.68, "asymmetry": 0.01, "Vzz_axis": "at 81° to its shortest bond (to Fe)"}, "Fe2": {"Vzz_1e21_V_per_m2": -7.11, "asymmetry": 0.36, "Vzz_axis": "along c"}, "Si": {"Vzz_1e21_V_per_m2": 2.4, "asymmetry": 0.32}}}, "ground_state": {"method": "r²SCAN", "program": "dft", "energy_above_hull_meV_per_atom": 57, "magnetic_order": "antiferromagnetic"}, "notes_on_the_results": {"notes": ["By Löwdin's projections, Fe1's d orbitals hold 6.77 electrons, and dxy + dx²−y² − (dxz + dyz)/2 − dz² is +0.09, with z along the axis of Vzz; Fe2's d orbitals hold 6.79 electrons, and dxy + dx²−y² − (dxz + dyz)/2 − dz² is −0.15, with z along the axis of Vzz. These counts move charge from anions to cations, so they compare only between sites with like neighbours, and to about 0.03 electron. A positive imbalance makes Vzz more positive, but uneven p orbitals, which aren't counted, often outweigh it.", "At Y and Si, a coarser mesh of k-points may change the gradient by up to a quarter, or by 0.04 × 10²¹ V/m² where it is small."]}, "run_times": {"this_property": ["r²SCAN single point with electric field gradients, 2 runs (12 atoms, spin-polarised): 45 s (1,080 k-points) and 55 s (504 k-points) on 16 vCPUs (AMD EPYC).", "r²SCAN single point (12 atoms, 528 k-points, spin-polarised): 32 s on 16 vCPUs (AMD EPYC).", "Together these used 35 vCPU-minutes."]}}